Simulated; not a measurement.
{"formula": "RhPt6Cu2", "space_group": "P4_2/mnm", "property": "orbital make-up of the electronic states", "method": {"name": "r²SCAN, with Löwdin's projections of the states", "program": "our DFT code", "known_error": "In our tests on 61 crystals, our DFT code and VASP agreed within 0.05 eV on a centre and 1 point on a share nine times in ten, but another choice of orbitals often changes a share by 10 to 60% of itself, and typically moves a centre by 0.1 eV, or by 0.3 for an early metal's d and 0.7 for a metal's p."}, "notes": ["Our DFT code projects the states on free atoms' orbitals, made orthogonal by Löwdin's method, and our own script averages over energy, so counts and shares are approximate.", "A shell's centre is the mean energy of the middle 80% of its filled states, over all its element's atoms, and its marks are the means around their 10% and 90% points. Its count includes its share of the bonds, so a formally empty shell has one too.", "Energies are from the Fermi level, and states are counted down to −12 eV. A shell may have gaps between its marks, so its centre is a mean and needn't be a level. Weight in a distant band can pull a mark far out, and the centre too.", "Densities of states are of both spins, and are converged to about 5%, except beside narrow peaks and in dips. Those at the Fermi level are averaged over about 0.1 eV, so beside a steep edge they take in its tail.", "The rest of the states lies in shells that aren't named, such as most elements' outer s, or in no orbital, as between the atoms. Most metals' empty p shells aren't projected on, so their neighbours' counts and shares take in part of that weight.", "These states are calculated without spin–orbit coupling, which would split Pt 5d."], "values": {"filled_shells": {"Rh 4d": {"electrons_per_atom": 8.2, "centre_eV": -2.66, "lower_mark_eV": -5.6, "upper_mark_eV": -0.4}, "Pt 5d": {"electrons_per_atom": 8.9, "centre_eV": -3.48, "lower_mark_eV": -6.0, "upper_mark_eV": -0.8}, "Cu 3d": {"electrons_per_atom": 9.7, "centre_eV": -2.34, "lower_mark_eV": -4.2, "upper_mark_eV": -0.9}}, "states_at_the_fermi_level_per_eV_per_atom": 1.05, "mean_states_per_eV_per_atom_in_ranges_from_the_fermi_level": {"−1.5 to 0 eV": 1.36, "−0.3 to 0 eV": 1.06, "0 to 0.3 eV": 1.0, "0 to 1.5 eV": 0.53}, "shares_at_the_fermi_level_percent": {"Pt 5d": 61, "Rh 4d": 22, "Cu 3d": 8, "the rest": 8}, "states_at_the_fermi_level_per_eV_per_atom_of_its_element": {"Rh 4d": 2.14, "Pt 5d": 0.96, "Cu 3d": 0.4}}, "structure": {"cell": {"a": 8.219, "c": 3.83}, "sites": [["Rh", "2a", 0, 0, 0], ["Pt", "4f", 0.3386, 0.3386, 0], ["Pt", "8i", 0.0018, 0.6722, 0], ["Cu", "4g", 0.3316, 0.6684, 0]], "relaxed_in": "r²SCAN", "starting_structure": "a calculated one from the Alexandria database"}, "ground_state": {"method": "r²SCAN", "program": "our DFT code", "energy_above_hull_meV_per_atom": 44, "magnetic_order": "none"}, "notes_on_the_results": {"notes": ["Within 1.5 eV of the Fermi level the density of states, per eV and atom and averaged over about 0.1 eV, is highest (1.90) at −0.60 eV. Within 1.5 eV of the Fermi level it is lowest (0.28) at +0.70 eV."]}, "run_times": {"this_property": ["Our DFT code, r²SCAN single point with density of states (18 atoms, 225 k-points, 1,088-point k-mesh for the density of states): 65 s on 16 vCPUs (Intel Xeon)."]}}